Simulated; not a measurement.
{"formula": "Sc4AuC2", "space_group": "Cmcm", "property": "orbital make-up of the electronic states", "method": {"name": "r²SCAN, with Löwdin's projections of the states", "program": "our DFT code", "known_error": "In our tests on 61 crystals, our DFT code and VASP agreed within 0.05 eV on a centre and 1 point on a share nine times in ten, but another choice of orbitals often changes a share by 10 to 60% of itself, and typically moves a centre by 0.1 eV, or by 0.3 for an early metal's d and 0.7 for a metal's p."}, "notes": ["Our DFT code projects the states on free atoms' orbitals, made orthogonal by Löwdin's method, and our own script averages over energy, so counts and shares are approximate.", "A shell's centre is the mean energy of the middle 80% of its filled states, over all its element's atoms, and its marks are the means around their 10% and 90% points. Its count includes its share of the bonds, so a formally empty shell has one too.", "Energies are from the Fermi level, and states are counted down to −12 eV, or −17 for Sc 3d and C 2p. A shell may have gaps between its marks, so its centre is a mean and needn't be a level. Weight in a distant band can pull a mark far out, and the centre too.", "Densities of states are of both spins, and are converged to about 5%, except beside narrow peaks and in dips. Those at the Fermi level are averaged over about 0.1 eV, so beside a steep edge they take in its tail.", "The rest of the states lies in shells that aren't named, such as most elements' outer s, or in no orbital, as between the atoms. Most metals' empty p shells aren't projected on, so their neighbours' counts and shares take in part of that weight.", "The d shell of Sc is wide enough to take in part of the neighbours' states, so its weight in the filled states and at the Fermi level can be too high.", "These states are calculated without spin–orbit coupling, which would split Au 5d.", "The remaining notes are on the crystal's structure and ground state.", "r²SCAN can give a metal moments that are too large, or that the real one lacks, and can choose the wrong order."], "structure": {"cell": {"a": 3.419, "b": 11.3, "c": 12.037}, "sites": [["Sc", "4a", 0, 0, 0], ["Sc", "4c", 0, 0.4236, 0.25], ["Sc", "8f", 0, 0.2613, 0.6012], ["Au", "4c", 0, 0.1136, 0.25], ["C", "8f", 0, 0.3652, 0.0618]], "relaxed_in": "r²SCAN", "starting_structure": "a calculated one from the Alexandria database"}, "values": {"filled_shells": {"Sc 3d": {"electrons_per_atom": 1.7, "centre_eV": null, "lower_mark_eV": null, "upper_mark_eV": -0.2}, "Au 5d": {"electrons_per_atom": 9.6, "centre_eV": -5.23, "lower_mark_eV": -5.6, "upper_mark_eV": -4.7}, "C 2p": {"electrons_per_atom": 3.5, "centre_eV": -1.94, "lower_mark_eV": -3.2, "upper_mark_eV": -1.0}}, "states_at_the_fermi_level_per_eV_per_atom": 0.5, "mean_states_per_eV_per_atom_in_ranges_from_the_fermi_level": {"−1.5 to 0 eV": 0.57, "−0.3 to 0 eV": 0.6, "0 to 0.3 eV": 0.43, "0 to 1.5 eV": 0.55}, "shares_at_the_fermi_level_percent": {"Sc 3d": 68, "C 2p": 8, "Au 5d": 1, "the rest": 22}, "states_at_the_fermi_level_per_eV_per_atom_of_its_element": {"Sc 3d": 0.6, "Au 5d": 0.045, "C 2p": 0.14}}, "ground_state": {"method": "r²SCAN", "program": "our DFT code", "energy_above_hull_meV_per_atom": 72, "magnetic_order": "antiferromagnetic"}, "notes_on_the_results": {"notes": ["Part of Sc 3d lies far down, among the s bands, which pull its lower mark down to −6.9 eV, and can pull its centre too, which comes out at −2.06 eV, so neither is given as a value.", "Within 1.5 eV of the Fermi level the density of states, per eV and atom and averaged over about 0.1 eV, is highest (1.22) at the lower end of that range. Within 1.5 eV of the Fermi level it is lowest (0.21) at −0.90 eV."]}, "run_times": {"this_property": ["Our DFT code, r²SCAN single point with density of states (28 atoms, 120 k-points, 684-point k-mesh for the density of states, spin-polarised): 3.8 min on 16 vCPUs (AMD EPYC)."]}}